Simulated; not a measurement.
{"formula": "B4C", "space_group": "R-3m", "property": "point defect", "of": {"defect": "C vacancy", "site": ["C", "3a", 0, 0, 0]}, "method": {"name": "HSE06 supercell at one k-point, with the atoms held where r²SCAN left them after a search in PBEsol, and corrected for its size", "program": "VASP 6.6.1, with our DFT code for the band gap and the permittivities, and pydefect 0.10.1 for the correction", "known_error": "This sort of defect wasn't checked systematically, but donors' levels deeper than 0.1 eV were 0.3 eV from measured ones on average, and anion vacancies' 0.5 eV."}, "notes": ["The remaining notes are on the crystal's structure and ground state.", "A real form can lie above another if it is made at high pressure or temperature. DFT can also misrank two forms, as r²SCAN puts rutile above anatase, and hcp Co above bcc.", "The gap in r²SCAN is typically 20 to 30% too narrow, by our tests."], "caution": "Some of these results are doubtful; see the notes after them.", "values": {"host_band_gap_eV": 2.53, "stable_charges": [0, -1, -2], "transition_levels": [{"charges": "0/-1", "above_valence_band_eV": 1.59, "below_conduction_band_eV": 0.94}, {"charges": "-1/-2", "above_valence_band_eV": 2.4, "below_conduction_band_eV": 0.13}]}, "structure": {"cell": {"a": 5.632, "c": 12.076}, "sites": [["B", "18h", 0.1079, 0.8921, 0.3861], ["B", "18h", 0.166, 0.834, 0.1404], ["C", "3a", 0, 0, 0], ["C", "6c", 0, 0, 0.1098]], "relaxed_in": "r²SCAN", "starting_structure": "a calculated one from the Alexandria database"}, "ground_state": {"method": "r²SCAN", "program": "our DFT code", "energy_above_hull_meV_per_atom": 78, "magnetic_order": "none"}, "notes_on_the_results": {"notes": ["Charges from +2 to −2 were calculated, in a supercell of 120 atoms whose images lie 10.3 Å apart. There, at one mean-value k-point, away from Γ, VASP relaxed 15 defect structures with PBEsol, and then, with r²SCAN, the best at each charge that the defect held. A relaxation stops, often at its first step in the second functional, once it is predicted to gain under 4 meV more in the first or 8 meV in the second, and that gain is counted. One that runs out of steps may have up to 50 meV left. The size correction (after Kumagai and Oba) uses a static permittivity of 7.9 to 10.4 by axis. Of two sites it is on the one that is lowest at a charge of 0, by 1.71 eV in PBEsol. Its other charges were started only there, and on another site its levels may differ.", "VASP then ran HSE06 on three of the defect's structures and on the perfect cell, with the atoms held. Those are the states that were stable in r²SCAN or might become so, and the hybrid hasn't tested any other charge. The valence-band top is the perfect cell's highest level, moved by r²SCAN's step from its k-point to the true top, and the gap of 2.5 eV is HSE06's by our DFT code.", "As the Fermi level rises through the gap, the defect's charge goes from 0 to −1, then −2. (0/−1) lies 1.59 eV above the valence-band top and 0.94 eV below the conduction-band bottom. (−1/−2) lies 2.40 eV above the valence-band top and 0.13 eV below the conduction-band bottom. No positive state was found to be stable in the gap.", "Counting from the valence-band top, the study from r²SCAN's energies, in the same gap, has (0/−1) at 1.59 eV.", "At a charge of 0, its 2 nearest C (at first 1.33 Å away) move about 0.25 Å outwards. At a charge of −1, with one unpaired electron and 56% of the atoms' spin on two C, its 2 nearest C (at first 1.33 Å away) move about 0.15 Å outwards. At a charge of −2, its 2 nearest C (at first 1.33 Å away) move about 0.3 Å inwards.", "That near the conduction-band bottom, and at so high a charge, (−1/−2) may not lie in the gap at all, given the error of the correction for the cell's size.", "HSE06 often makes so wide a gap too narrow, by a few tenths of an eV or, in the widest, by over 2 eV, so levels may lie further from one edge or both than is given, and one just inside the true gap may be missed.", "The remaining notes are on the crystal's structure and ground state.", "The crystal lies 78 meV per atom above another structure of this formula, one from the Materials Project in space group Cm."]}, "run_times": {"this_property": ["Our DFT code, r²SCAN single point (15 atoms, 80 k-points): 3 s on 4 vCPUs (AMD EPYC).", "Our DFT code, HSE06 single point with band energies (15 atoms, 80 k-points, bands at 5 k-points): 31 s on 16 vCPUs (AMD EPYC).", "Our DFT code, r²SCAN single point with band energies (15 atoms, 175 k-points, bands at 4 k-points): 7 s on 4 vCPUs (AMD EPYC).", "Our DFT code, r²SCAN DFPT Γ-point phonons, permittivity and Born charges with their ground state (15 atoms, 175 k-points, further k-points of its own for the field's response): 18 s on 16 vCPUs (AMD EPYC).", "pydefect, finite-size charge corrections, 15 runs: 2 to 4 s each on 4 vCPUs, summing to 34 s.", "Its runs, timed or not, include those on the perfect crystal, and the semilocal search for the defect's structures."]}}